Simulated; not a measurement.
{"formula": "Ca2Fe2O7", "space_group": "Fd-3m", "property": "band gap", "method": {"name": "HSE06, without phonons or spin–orbit coupling", "program": "dft", "known_error": "In our tests HSE06 and r²SCAN disagreed on which magnets are half-metals, as on Co₂MnSi and Co₂FeSi, and we have no test of one spin's gap against measurement."}, "notes": ["HSE06 exaggerates a metal's splitting of the spins, and can make a half-metal of one that really has no such gap, or no moments.", "The calculation keeps the crystal's symmetry, so it could miss a gap that needs orbitals or charges to order, or atoms to pair.", "The remaining notes are on the crystal's structure and ground state.", "r²SCAN+U can choose the wrong magnetic order, or give one to a crystal that really has none."], "caution": "The crystal's structure or ground state is in some doubt; see the notes after the results.", "structure": {"origin_choice": 2, "cell": {"a": 9.927}, "sites": [["Ca", "16c", 0, 0, 0], ["Fe", "16d", 0.5, 0.5, 0.5], ["O", "8a", 0.125, 0.125, 0.125], ["O", "48f", 0.4306, 0.125, 0.125]], "relaxed_in": "r²SCAN+U (U = 2.5 eV on Fe)", "starting_structure": "a guess, made by putting other elements into another crystal's structure, and relaxing or resizing it with learned potentials"}, "values": {"band_gap_eV": 0.0, "gap_of_one_spin_eV": 1.59, "sizes_of_the_largest_moments_within_atomic_spheres_μB": {"Fe": 2.99, "O": 0.24}}, "ground_state": {"method": "r²SCAN+U", "program": "dft", "energy_above_hull_meV_per_atom": 145, "band_gap_eV": 0.0, "magnetic_order": "ferromagnetic"}, "notes_on_the_results": {"notes": ["The valence and conduction bands overlap, by at least 0.15 eV.", "It is a half-metal in HSE06: the minority spin has a gap of 1.59 eV, with the Fermi level about 0.5 eV above the gap's lower edge.", "In r²SCAN+U it is a half-metal too.", "The remaining notes are on the crystal's structure and ground state.", "Another structure of this formula, one built by analogy with a form of Ca₂Os₂O₇, in space group Imma, lies 10 meV per atom below the crystal.", "The crystal comes out as a metal with its U, which suits insulators: a U favours moments, and an order of charges or orbitals that would open a gap can be missed."]}, "run_times": {"this_property": ["HSE06 single point with band energies, 2 runs (22 atoms, 4×4×4 k-mesh, bands at 6 k-points, spin-polarised): 65 to 81 s each on 16 vCPUs (AMD EPYC).", "PBEsol+U single point, 6 runs (22 atoms, 2×2×2 k-mesh, spin-polarised): 8 to 12 s each on 4 vCPUs (AMD EPYC), summing to 56 s.", "PBEsol+U search for the lowest filling of the orbitals (22 atoms, 2×2×2 k-mesh, spin-polarised, light settings): 6 s on 4 vCPUs (AMD EPYC).", "Together these used 43 vCPU-minutes."]}}